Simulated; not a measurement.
{"property": "XPS core-level shifts at a defect", "host": "quartz-type GeO₂", "formula": "GeO2", "space_group": "P3_121", "defect": "a vacancy of O next to a vacancy of O", "symbol": "v_O–v_O(0)", "charge": 0, "series": ["Core-level shifts of the host's atoms around native defects in quartz-type GeO₂"], "method": "Every value is calculated by DFT, and not measured, in the plane-wave PAW program VASP 6.6.1. The cell has 126 sites, on a lattice from r²SCAN in our DFT code, with one mean-value k-point, a cutoff of 410 eV, a finer grid for the density than usual and the PAW files Ge_d_GW and O. The start is the lowest state of this charge in an earlier search of many sites, shapes and spins, in r²SCAN and HSE06. Its relaxation is in the meta-GGA r²SCAN, as a closed shell. That state's bonds, charges and core levels are used to choose at most three atoms, within 5.5 Å of the defect. On that structure, r²SCAN, the screened hybrid HSE06 and the GGA PBEsol give each one's binding energy as the difference of two total energies (ΔSCF), without and with a whole core hole. Its electron leaves the cell, the valence electrons relax, and the atoms and the other core electrons are held. The hole has no spin, and there is no spin–orbit coupling. Such an energy holds a constant of the PAW file, so only its shift is given, from a reference in the same supercell. Our own code aligns each cell with the perfect one by its far atoms' core levels, and takes out the potential of a charged defect's images, as Kumagai and Oba's point charges (Phys. Rev. B 89, 195205) in the crystal's calculated static permittivity. Bader charges are from critic2, with the smooth valence density summed in the whole density's basins, so they can differ from all-electron ones. The warm-ups start from neutral atoms' density, which in a charged cell draws a harmless warning from VASP's mixer (BRMIX).", "definitions": "A positive shift is to a higher binding energy. It's that between two peaks of one sample, with one Fermi level, in the limit of few defects. A defect that moves the Fermi level also moves all the peaks together, which isn't counted. A charged defect's own potential is counted, with no screening by free carriers or by a nearby defect of the other sign. The initial-state part is from the Kohn–Sham core level in the ground state, and the screening part is the rest, which is negative where the electrons screen the hole better than at the reference. The final state is the one that an SCF with a closed shell reached, and there are no satellites, widths or intensities. Few atoms lie beside a dilute defect, so a shift doesn't show that its peak could be seen. A small v is a vacancy.", "lab_check": "This method missed its lab check, whose mark was a mean miss of 25%. On 36 shifts of a host's atom with one or two known bonds changed, r²SCAN's mean miss was 0.63 eV, or 56% of the measured shifts' mean size (59% in HSE06 and 52% in PBEsol). Of the 34 that were measured at 0.3 eV or more, it gave 33 the right sign and 1 almost no shift, but it gave the smaller shift of Si–H in silicon the wrong sign. All are lines of O, C, Si, Ge or As, so no metal's line was checked, and none was measured at a lone defect in a bulk crystal. They are of the same bond at a surface, at an interface or in a film, where its strain, screening and charge differ. Our shift was too large in 13 of the 14 where our defect was charged (mostly O–H), and too small in 15 of the 22 where it was neutral. On 6 shifts between two forms of a guest, mostly in heavily doped or implanted samples, r²SCAN's mean miss was 2.55 eV (89%), with every sign right. Most of that miss is from two shifts in SiO₂ between forms of opposite charge, which it made about 2.5 times too large.", "known_error": "In our tests in r²SCAN, a cell about twice as large moved 35 shifts at 16 charged defects by a mean 0.02 eV (1.5% of their mean size) and at most 0.08, and 12 shifts at 6 neutral ones by a mean 0.04 eV (6%) and at most 0.15, at a deep defect in silicon. A cutoff of 600 eV with harder PAW files for the light elements moved 20 shifts by a mean 0.01 eV (0.7%). Like atoms' core levels in the perfect cells differ by up to 0.04 eV, and mostly by under 0.01, so a shift of under 0.1 eV means little. Searching 61 defects again, with three times the random moves, found a lower state at 7 of their 183 stable charges (4%).", "notes": ["Any electrons in the empty site are counted in its neighbours' Bader charges, and can be shared out unevenly among like atoms, so only their sum is reliable."], "lines": [{"line": "Ge 2p", "atom": "Ge4", "which": "the Ge whose bonds the defect changes most, or one of several such, which is on or near a site of its own, 1.5 Å from the nearest part of the defect", "neighbours_in_r²SCAN": "3 O at 1.77 Å and 1 Ge at 2.49 Å", "Bader_charge_in_r²SCAN_e": 1.89, "against": "the line of Ge in the perfect crystal", "shift_eV": {"r²SCAN": -0.3, "HSE06": -0.29, "PBEsol": -0.28}, "agreement_between_methods": "The three methods agree on the sign. They span 0.02 eV, or 7% of their mean size.", "parts_in_r²SCAN_eV": {"initial_state": 0.15, "screening": -0.45}, "alignment_and_images_included_in_r²SCAN_eV": -0.05, "reference_sites_in_r²SCAN": [{"neighbours": "4 O at 1.75 to 1.76 Å", "Bader_charge_e": 2.52}]}, {"line": "O 1s", "atom": "O12", "which": "of the O at and around the defect, the one with the largest initial-state shift, which is on or near a site of its own, 2.8 Å from the nearest part of the defect", "neighbours_in_r²SCAN": "2 Ge at 1.74 to 1.77 Å", "Bader_charge_in_r²SCAN_e": -1.27, "against": "the line of O in the perfect crystal", "shift_eV": {"r²SCAN": -0.33, "HSE06": -0.35, "PBEsol": -0.31}, "agreement_between_methods": "The three methods agree on the sign. They span 0.04 eV, or 12% of their mean size.", "parts_in_r²SCAN_eV": {"initial_state": -0.21, "screening": -0.12}, "alignment_and_images_included_in_r²SCAN_eV": -0.05, "reference_sites_in_r²SCAN": [{"neighbours": "2 Ge at 1.75 to 1.76 Å", "Bader_charge_e": -1.26}]}], "structure_in_r²SCAN": {"shape": "A 2-fold site of O is empty. A 2-fold site of O is empty. The two empty sites are 3.19 Å apart. Of the host's other atoms, these have drawn together: Ge–Ge from 3.16 to 2.49 Å and Ge–Ge from 3.16 to 2.48 Å.", "largest_force_eV_per_Å": 0.03, "triplet_above_the_closed_shell_at_this_structure_and_k_point_eV": 4.15, "nearest_and_most_shifted_atoms": {"columns": "atom, x, y and z (Å from the defect's middle), Bader charge (e), and initial-state shift (eV; Ge 2p and O 1s) from its own site in the perfect crystal, or for one of the defect's own atoms from its reference", "rows": ["Ge1 1.452 -0.152 -1.659 +1.91 +0.14", "Ge2 -0.315 1.895 0.251 +1.91 +0.17", "Ge3 -1.068 0.092 1.778 +1.89 +0.19", "Ge4 2.194 -1.999 -0.156 +1.89 +0.15", "O5 0.701 1.319 -1.069 -1.25 -0.08", "O6 -1.655 -1.464 1.204 -1.26 +0.03", "O7 -1.309 3.178 -0.447 -1.26 +0.07", "O8 1.172 -3.327 0.418 -1.25 +0.03", "O9 0.545 -0.677 -3.096 -1.25 -0.03", "O10 3.155 -1.684 1.301 -1.25 -0.04", "O11 -1.961 0.625 3.205 -1.25 +0.06", "O12 0.801 2.539 1.462 -1.27 -0.21", "O13 3.319 -2.546 -1.414 -1.27 -0.20", "O14 2.984 0.414 -2.349 -1.25 -0.15", "O15 0.528 -0.398 2.385 -1.26 -0.09", "O16 -1.937 0.426 -2.333 -1.27 +0.10", "O17 -4.166 2.537 1.359 -1.27 +0.11"]}, "primitive_cell_Å": ["4.9873 0.0000 0.0000", "-2.4936 4.3191 0.0000", "0.0000 0.0000 5.6746"], "supercell_matrix": [[0, 1, -2], [2, -1, 0], [-3, -2, 0]], "nearest_image_Å": 12.4}, "run_times": ["r²SCAN relaxation in VASP, with core levels and a triplet's single point (124 atoms): 1,675 s on 16 vCPUs (Intel Xeon).", "r²SCAN relaxation of the perfect cell in VASP, with core levels (126 atoms): 855 s on 16 vCPUs (AMD EPYC).", "r²SCAN single point in VASP, and its Bader charges in critic2, 2 runs (124 to 126 atoms): 371 to 512 s each on 16 vCPUs (AMD EPYC).", "r²SCAN single points without a core hole and with each, in VASP, from a semilocal warm-up, 3 runs (124 to 126 atoms): 599 to 764 s each on 16 vCPUs (AMD EPYC).", "HSE06 single point without a core hole, in VASP, from a semilocal warm-up, 2 runs (124 to 126 atoms): 1,327 to 1,649 s each on 16 vCPUs (AMD EPYC).", "HSE06 single point with a core hole, in VASP, from a semilocal warm-up, 4 runs (124 to 126 atoms): 1,217 to 1,620 s each on 16 vCPUs (AMD EPYC, Intel Xeon).", "PBEsol single points without a core hole and with each, in VASP, from a semilocal warm-up, 3 runs (124 to 126 atoms): 282 to 416 s each on 16 vCPUs (AMD EPYC).", "PBEsol single point without a core hole, in VASP, from a semilocal warm-up (126 atoms): 123 s on 16 vCPUs (AMD EPYC)."]}